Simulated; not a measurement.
{"material": "amorphous La₀.₇Al₀.₃O₁.₅ on InSb", "family": "amorphous insulators on silicon, germanium and other cubic channels", "design": {"channel": "InSb", "host": "La", "guest": "Al", "share": 0.3, "nitrogen": 0}, "what": "one periodic stack of amorphous La₀.₇Al₀.₃O₁.₅ and InSb(001), with two interfaces", "formula": "Al21In48La49O117Sb40", "method": "A stack is periodic, with two abrupt interfaces on InSb(001), and has no native oxide, interlayer, hydrogen or fixed charge. Both of the channel's faces end in In. The insulator has just enough extra anions to take the electrons of the faces' cut bonds. The insulator was melted and quenched between the faces by the learned potential PET-MAD, with every mass set to 25 u, under restraints that keep the channel whole, its back bonds free of anions, the anions apart and the film unpolarised. Then r²SCAN relaxed it for up to about eight steps at one k-point, with the channel's inner planes held, and lined up the two sides by the potentials at their atoms. The insulator's edges are medians over 6 cells of the glass alone, which PET-MAD quenched and r²SCAN relaxed. They are from PBE0 with 1/ε∞ of exact exchange, in one snapshot of PET-MAD's zero-point and 300 K vibrations. The channel's edges are HSE06's at r²SCAN's lattice, with the valence edge raised as spin–orbit coupling raises r²SCAN's. The code is our DFT code, but for the channel's lattice and spin–orbit shift and the glass's ε∞, which are VASP's.", "check_against_measurements": {"summary": "This method failed its check, against internal photoemission from one group on 12 channels and photoemission from seven groups on silicon. Between channels, a change in the insulator's conduction edge over the channel's valence edge was 0.68 eV off (root mean square), where 0.5 was allowed and predicting no change gives 0.70. A change of insulator was 0.69 eV off for electrons, against 0.64, and 0.87 for holes, against 0.92. Without silica, both were about twice as far off as predicting no change. Against internal photoemission, the conduction edges of insulators other than silica lay 0.5 eV too low on silicon, on average, and 0.5 eV too high on germanium. Barriers for holes were 0.7 eV too high on average, and Al₂O₃'s and HfO₂'s on silicon 0.9 to 2.3 eV too high. Nine of the alloy channels weren't compared, SiGe among them. The channel's gap, which the barrier for electrons subtracts, is unchecked, as are the density, the permittivity and the bonds.", "properties": {}}, "caveats": ["The potential feels no long-range field, and it sets where the ions near the interface end up, and so the interface's dipole. Melting eight pairs again in r²SCAN moved their mean barriers by up to 0.7 eV, and the standard errors leave that out.", "A stack has a gap if r²SCAN gives it over 0.3 eV at its one k-point. The others are averaged in, and the mean is unsound if they are the majority.", "By our own rule, a cell is partly crystallised if its cations' strongest Bragg peak is over half a perfect crystal's. Glassy ones have 0.15 to 0.4 of it, and some lie between.", "The hybrid's gaps of these glasses can miss those of real films by about 2 eV either way. Silica's is 9.9 eV against a measured 8.9 (Afanas'ev and Stesmans, 2000)."], "caution": "Some of these results are doubtful; see the notes after them.", "this_stack": {"electron_barrier_ev": 3.561, "hole_barrier_ev": 1.932, "r2scan_gap_at_one_k_point_ev": 0.382}, "mean_of_all_stacks": {"electron_barrier_ev": 3.241, "hole_barrier_ev": 2.249, "percent_with_a_gap": 100.0}, "partly_crystallised": false, "strongest_bragg_peak_of_the_cations": 0.176, "mean_atom_of_the_channel_faces": {"bonds_to_insulator_anions": 2.188, "bonds_to_insulator_cations": 0.125, "bonds_along_the_face": 0.0, "share_with_under_four_bonds": 0.062}, "largest_force_left_ev_angstrom": 0.152, "quench_ps": 14.1, "structure_from_learned_potential": {"lattice_angstrom": [[13.113, 0.0, 0.0], [0.0, 13.113, 0.0], [0.0, 0.0, 35.505]], "sites_fractional": [["In", 0.0751, 0.0532, 0.4633], ["In", 0.1476, 0.2497, 0.4845], ["In", 0.0342, 0.5324, 0.4562], ["In", 0.2568, 0.72, 0.4558], ["In", 0.5104, 0.0508, 0.4561], ["In", 0.7521, 0.2334, 0.4555], ["In", 0.5369, 0.5159, 0.4576], ["In", 0.7509, 0.721, 0.4521], ["Sb", 0.1214, 0.3686, 0.4157], ["Sb", 0.3564, 0.1466, 0.4147], ["Sb", 0.1349, 0.8733, 0.4194], ["Sb", 0.3877, 0.6107, 0.4102], ["Sb", 0.626, 0.365, 0.4118], ["Sb", 0.8879, 0.104, 0.4185], ["Sb", 0.6224, 0.8811, 0.4208], ["Sb", 0.8861, 0.6178, 0.4078], ["In", 0.9926, 0.2466, 0.3707], ["In", 0.2551, 0.0018, 0.3698], ["In", 0.007, 0.7584, 0.3685], ["In", 0.2451, 0.4912, 0.369], ["In", 0.4927, 0.245, 0.3673], ["In", 0.7499, 0.9986, 0.3706], ["In", 0.5038, 0.7566, 0.3697], ["In", 0.7476, 0.4948, 0.3675], ["Sb", 0.125, 0.125, 0.3232], ["Sb", 0.375, 0.375, 0.3232], ["Sb", 0.125, 0.625, 0.3232], ["Sb", 0.375, 0.875, 0.3232], ["Sb", 0.625, 0.125, 0.3232], ["Sb", 0.875, 0.375, 0.3232], ["Sb", 0.625, 0.625, 0.3232], ["Sb", 0.875, 0.875, 0.3232], ["In", 0.0, 0.0, 0.277], ["In", 0.25, 0.25, 0.277], ["In", 0.0, 0.5, 0.277], ["In", 0.25, 0.75, 0.277], ["In", 0.5, 0.0, 0.277], ["In", 0.75, 0.25, 0.277], ["In", 0.5, 0.5, 0.277], ["In", 0.75, 0.75, 0.277], ["Sb", 0.125, 0.375, 0.2308], ["Sb", 0.375, 0.125, 0.2308], ["Sb", 0.125, 0.875, 0.2308], ["Sb", 0.375, 0.625, 0.2308], ["Sb", 0.625, 0.375, 0.2308], ["Sb", 0.875, 0.125, 0.2308], ["Sb", 0.625, 0.875, 0.2308], ["Sb", 0.875, 0.625, 0.2308], ["In", 0.0, 0.25, 0.1847], ["In", 0.25, 0.0, 0.1847], ["In", 0.0, 0.75, 0.1847], ["In", 0.25, 0.5, 0.1847], ["In", 0.5, 0.25, 0.1847], ["In", 0.75, 0.0, 0.1847], ["In", 0.5, 0.75, 0.1847], ["In", 0.75, 0.5, 0.1847], ["Sb", 0.125, 0.125, 0.1385], ["Sb", 0.375, 0.375, 0.1385], ["Sb", 0.125, 0.625, 0.1385], ["Sb", 0.375, 0.875, 0.1385], ["Sb", 0.625, 0.125, 0.1385], ["Sb", 0.875, 0.375, 0.1385], ["Sb", 0.625, 0.625, 0.1385], ["Sb", 0.875, 0.875, 0.1385], ["In", 0.9962, 0.0055, 0.0948], ["In", 0.2547, 0.2433, 0.0942], ["In", 0.0019, 0.4998, 0.0932], ["In", 0.2532, 0.7436, 0.0954], ["In", 0.522, 0.9831, 0.0922], ["In", 0.7493, 0.2484, 0.0915], ["In", 0.5051, 0.4953, 0.0926], ["In", 0.7508, 0.7452, 0.0912], ["Sb", 0.1282, 0.3693, 0.05], ["Sb", 0.3903, 0.1201, 0.0506], ["Sb", 0.1236, 0.8723, 0.0549], ["Sb", 0.3684, 0.616, 0.0485], ["Sb", 0.6187, 0.368, 0.0429], ["Sb", 0.8784, 0.1197, 0.0437], ["Sb", 0.6439, 0.8691, 0.0393], ["Sb", 0.8821, 0.6217, 0.0442], ["In", 0.9926, 0.2695, 0.0025], ["In", 0.2802, 0.9627, 0.0155], ["In", 0.0027, 0.7659, 0.0043], ["In", 0.2555, 0.4816, 0.0028], ["In", 0.4447, 0.2695, 0.9974], ["In", 0.8101, 0.9756, 0.9876], ["In", 0.4829, 0.75, 0.0055], ["In", 0.78, 0.4715, 0.0024], ["La", 0.4272, 0.6335, 0.6929], ["O", 0.8784, 0.3804, 0.5582], ["La", 0.5269, 0.4835, 0.9453], ["La", 0.2065, 0.3314, 0.9156], ["La", 0.5485, 0.9275, 0.747], ["La", 0.8171, 0.8053, 0.8044], ["Al", 0.4847, 0.2194, 0.9167], ["O", 0.0512, 0.4566, 0.6119], ["O", 0.164, 0.4935, 0.9558], ["La", 0.507, 0.4288, 0.5787], ["O", 0.4106, 0.2458, 0.6963], ["O", 0.4589, 0.4661, 0.5056], ["O", 0.3369, 0.4368, 0.8309], ["O", 0.6232, 0.642, 0.4741], ["La", 0.0701, 0.316, 0.8154], ["O", 0.6631, 0.8235, 0.7748], ["O", 0.6321, 0.5122, 0.7934], ["O", 0.1484, 0.6244, 0.4816], ["O", 0.8545, 0.2973, 0.7025], ["O", 0.1556, 0.0249, 0.6367], ["La", 0.9291, 0.0875, 0.8131], ["O", 0.2819, 0.9118, 0.8201], ["Al", 0.8713, 0.2154, 0.664], ["La", 0.9419, 0.7585, 0.6602], ["Al", 0.4374, 0.0288, 0.5451], ["O", 0.0478, 0.2586, 0.9471], ["O", 0.868, 0.5799, 0.635], ["O", 0.3544, 0.9924, 0.9057], ["Al", 0.1131, 0.6109, 0.9396], ["O", 0.2301, 0.2545, 0.8473], ["O", 0.2762, 0.3463, 0.4886], ["La", 0.7252, 0.2053, 0.9585], ["La", 0.561, 0.6718, 0.7797], ["O", 0.8636, 0.5219, 0.7235], ["Al", 0.0201, 0.0464, 0.6389], ["Al", 0.4307, 0.6468, 0.5938], ["O", 0.0565, 0.9869, 0.7187], ["O", 0.0852, 0.403, 0.8788], ["O", 0.4236, 0.1002, 0.5035], ["Al", 0.912, 0.3737, 0.5096], ["O", 0.0121, 0.4814, 0.8008], ["O", 0.1772, 0.6795, 0.8216], ["Al", 0.0135, 0.8846, 0.7457], ["Al", 0.3262, 0.8155, 0.542], ["La", 0.8871, 0.0361, 0.5501], ["O", 0.3828, 0.8673, 0.9832], ["La", 0.2416, 0.8296, 0.9286], ["La", 0.2856, 0.7507, 0.7721], ["O", 0.1849, 0.6498, 0.8998], ["O", 0.6206, 0.1573, 0.4803], ["O", 0.8624, 0.3445, 0.9816], ["O", 0.0501, 0.6873, 0.5671], ["La", 0.3494, 0.1856, 0.7509], ["O", 0.7671, 0.136, 0.8408], ["O", 0.5907, 0.2772, 0.5473], ["O", 0.381, 0.9512, 0.6647], ["O", 0.4277, 0.8984, 0.532], ["Al", 0.8227, 0.2506, 0.7474], ["O", 0.9687, 0.4969, 0.5066], ["O", 0.7724, 0.7799, 0.6473], ["La", 0.6078, 0.1704, 0.6931], ["La", 0.6911, 0.6384, 0.6191], ["O", 0.1224, 0.9225, 0.8907], ["O", 0.574, 0.9091, 0.6139], ["O", 0.9287, 0.7911, 0.7285], ["O", 0.3869, 0.6095, 0.7904], ["O", 0.9884, 0.5985, 0.9219], ["O", 0.5262, 0.6559, 0.9617], ["O", 0.5862, 0.6087, 0.7175], ["O", 0.8151, 0.8879, 0.8648], ["La", 0.0848, 0.1588, 0.728], ["O", 0.8976, 0.3128, 0.844], ["Al", 0.2907, 0.0804, 0.9344], ["O", 0.1075, 0.1119, 0.7953], ["Al", 0.2599, 0.2768, 0.5637], ["La", 0.6911, 0.4679, 0.724], ["O", 0.6729, 0.8435, 0.542], ["O", 0.5074, 0.7438, 0.8382], ["O", 0.731, 0.1499, 0.7489], ["O", 0.6003, 0.9686, 0.6886], ["O", 0.9854, 0.1462, 0.6703], ["O", 0.7551, 0.9913, 0.5886], ["O", 0.9023, 0.8585, 0.5551], ["La", 0.1038, 0.843, 0.8294], ["O", 0.1492, 0.4463, 0.6871], ["O", 0.0428, 0.9824, 0.5154], ["O", 0.2248, 0.2512, 0.6114], ["O", 0.0079, 0.1009, 0.5917], ["O", 0.5385, 0.6319, 0.5642], ["O", 0.4374, 0.7862, 0.7399], ["La", 0.9304, 0.5567, 0.5723], ["La", 0.2908, 0.4646, 0.7632], ["O", 0.7579, 0.151, 0.6536], ["O", 0.2321, 0.615, 0.7324], ["O", 0.551, 0.2945, 0.9512], ["Al", 0.7498, 0.5572, 0.9051], ["O", 0.8589, 0.0756, 0.9429], ["La", 0.3283, 0.621, 0.8585], ["O", 0.3455, 0.5454, 0.5809], ["O", 0.6311, 0.534, 0.8844], ["O", 0.3437, 0.7215, 0.5062], ["O", 0.5744, 0.0473, 0.5503], ["O", 0.4389, 0.2625, 0.806], ["O", 0.4056, 0.4606, 0.7145], ["La", 0.0334, 0.073, 0.9276], ["O", 0.2468, 0.1003, 0.7083], ["O", 0.2058, 0.3032, 0.7639], ["La", 0.6121, 0.1724, 0.8002], ["O", 0.8115, 0.3563, 0.4798], ["La", 0.8969, 0.7739, 0.9079], ["O", 0.4174, 0.2938, 0.8846], ["O", 0.7847, 0.6682, 0.566], ["La", 0.5089, 0.9883, 0.953], ["Al", 0.6371, 0.1588, 0.5308], ["O", 0.5102, 0.1038, 0.7501], ["La", 0.3369, 0.1362, 0.6444], ["O", 0.1903, 0.1864, 0.5381], ["La", 0.1979, 0.0769, 0.8482], ["La", 0.9289, 0.3869, 0.915], ["La", 0.7593, 0.9549, 0.6503], ["O", 0.8443, 0.7596, 0.496], ["O", 0.0405, 0.6213, 0.6893], ["Al", 0.7969, 0.7834, 0.542], ["La", 0.0321, 0.7982, 0.5178], ["O", 0.1256, 0.806, 0.6517], ["O", 0.7918, 0.2702, 0.9076], ["O", 0.669, 0.3228, 0.8428], ["O", 0.3629, 0.3904, 0.9741], ["La", 0.5377, 0.7416, 0.5171], ["O", 0.7281, 0.4926, 0.9483], ["O", 0.7671, 0.165, 0.5407], ["La", 0.9762, 0.6205, 0.7525], ["O", 0.4196, 0.3915, 0.6371], ["O", 0.119, 0.722, 0.9679], ["O", 0.3584, 0.7558, 0.5849], ["O", 0.1931, 0.3954, 0.5602], ["La", 0.6955, 0.008, 0.8801], ["Al", 0.6386, 0.9448, 0.5734], ["O", 0.8478, 0.5088, 0.8767], ["O", 0.0094, 0.2809, 0.5132], ["La", 0.4405, 0.2809, 0.4966], ["O", 0.4406, 0.5365, 0.8952], ["O", 0.3862, 0.3048, 0.5564], ["O", 0.9116, 0.8607, 0.9698], ["O", 0.9417, 0.2181, 0.7685], ["O", 0.4962, 0.6354, 0.6363], ["O", 0.5101, 0.1069, 0.6437], ["O", 0.3716, 0.7721, 0.894], ["La", 0.2764, 0.5025, 0.5188], ["La", 0.538, 0.4404, 0.8412], ["La", 0.1743, 0.029, 0.5677], ["O", 0.5742, 0.1251, 0.9081], ["La", 0.2421, 0.4356, 0.6278], ["O", 0.395, 0.1585, 0.9497], ["La", 0.0345, 0.2943, 0.5819], ["O", 0.8382, 0.6389, 0.7947], ["La", 0.4384, 0.9072, 0.8527], ["Al", 0.7799, 0.261, 0.8589], ["O", 0.7545, 0.349, 0.7687], ["La", 0.2119, 0.9248, 0.6871], ["O", 0.668, 0.4524, 0.6034], ["Al", 0.3515, 0.3056, 0.8403], ["O", 0.3475, 0.0574, 0.5799], ["O", 0.5788, 0.011, 0.8277], ["La", 0.0467, 0.5807, 0.8561], ["O", 0.0244, 0.1087, 0.8661], ["La", 0.9581, 0.4546, 0.6692], ["La", 0.747, 0.3017, 0.5897], ["O", 0.1286, 0.8226, 0.7583], ["O", 0.8985, 0.3028, 0.628], ["O", 0.6685, 0.0361, 0.9698], ["O", 0.5909, 0.3506, 0.6911], ["La", 0.81, 0.4668, 0.8126], ["O", 0.2013, 0.1526, 0.9112], ["O", 0.9729, 0.7417, 0.85], ["O", 0.2546, 0.6094, 0.6546], ["O", 0.57, 0.8936, 0.9053], ["Al", 0.1673, 0.5795, 0.691], ["La", 0.1871, 0.717, 0.6055], ["O", 0.9603, 0.9186, 0.791], ["Al", 0.5083, 0.9719, 0.6499], ["O", 0.1989, 0.8501, 0.5497], ["La", 0.5628, 0.7122, 0.8995], ["Al", 0.4583, 0.3679, 0.6836], ["O", 0.7485, 0.6909, 0.9091], ["O", 0.2132, 0.0085, 0.965], ["O", 0.9378, 0.9423, 0.6445]]}, "structure_after_r2scan": {"lattice_angstrom": [[13.113, 0.0, 0.0], [0.0, 13.113, 0.0], [0.0, 0.0, 35.505]], "sites_fractional": [["In", 0.0399, 0.0416, 0.4586], ["In", 0.1287, 0.2675, 0.4859], ["In", 0.0167, 0.5436, 0.4586], ["In", 0.2451, 0.7241, 0.4565], ["In", 0.4894, 0.0558, 0.4551], ["In", 0.7446, 0.2317, 0.4682], ["In", 0.5275, 0.5173, 0.4577], ["In", 0.7372, 0.7244, 0.4535], ["Sb", 0.1043, 0.3779, 0.4157], ["Sb", 0.3449, 0.1572, 0.4109], ["Sb", 0.1349, 0.8794, 0.4176], ["Sb", 0.3791, 0.616, 0.4108], ["Sb", 0.628, 0.3645, 0.4156], ["Sb", 0.8703, 0.1196, 0.4175], ["Sb", 0.6127, 0.8863, 0.4217], ["Sb", 0.8753, 0.6253, 0.4075], ["In", 0.9905, 0.2447, 0.3693], ["In", 0.2571, 0.0038, 0.3684], ["In", 0.0057, 0.7583, 0.3685], ["In", 0.2449, 0.4901, 0.3696], ["In", 0.4979, 0.2505, 0.3683], ["In", 0.744, 0.9929, 0.3704], ["In", 0.5022, 0.7562, 0.3702], ["In", 0.7429, 0.4906, 0.3683], ["Sb", 0.125, 0.125, 0.3232], ["Sb", 0.375, 0.375, 0.3232], ["Sb", 0.125, 0.625, 0.3232], ["Sb", 0.375, 0.875, 0.3232], ["Sb", 0.625, 0.125, 0.3232], ["Sb", 0.875, 0.375, 0.3232], ["Sb", 0.625, 0.625, 0.3232], ["Sb", 0.875, 0.875, 0.3232], ["In", 0.0, 0.0, 0.277], ["In", 0.25, 0.25, 0.277], ["In", 0.0, 0.5, 0.277], ["In", 0.25, 0.75, 0.277], ["In", 0.5, 0.0, 0.277], ["In", 0.75, 0.25, 0.277], ["In", 0.5, 0.5, 0.277], ["In", 0.75, 0.75, 0.277], ["Sb", 0.125, 0.375, 0.2308], ["Sb", 0.375, 0.125, 0.2308], ["Sb", 0.125, 0.875, 0.2308], ["Sb", 0.375, 0.625, 0.2308], ["Sb", 0.625, 0.375, 0.2308], ["Sb", 0.875, 0.125, 0.2308], ["Sb", 0.625, 0.875, 0.2308], ["Sb", 0.875, 0.625, 0.2308], ["In", 0.0, 0.25, 0.1847], ["In", 0.25, 0.0, 0.1847], ["In", 0.0, 0.75, 0.1847], ["In", 0.25, 0.5, 0.1847], ["In", 0.5, 0.25, 0.1847], ["In", 0.75, 0.0, 0.1847], ["In", 0.5, 0.75, 0.1847], ["In", 0.75, 0.5, 0.1847], ["Sb", 0.125, 0.125, 0.1385], ["Sb", 0.375, 0.375, 0.1385], ["Sb", 0.125, 0.625, 0.1385], ["Sb", 0.375, 0.875, 0.1385], ["Sb", 0.625, 0.125, 0.1385], ["Sb", 0.875, 0.375, 0.1385], ["Sb", 0.625, 0.625, 0.1385], ["Sb", 0.875, 0.875, 0.1385], ["In", 0.9962, 0.0063, 0.0945], ["In", 0.2525, 0.2454, 0.0941], ["In", 0.0, 0.5016, 0.0929], ["In", 0.2504, 0.7462, 0.0951], ["In", 0.519, 0.9872, 0.0917], ["In", 0.7472, 0.2502, 0.0907], ["In", 0.5019, 0.4992, 0.0922], ["In", 0.7499, 0.7458, 0.0909], ["Sb", 0.1273, 0.3726, 0.0498], ["Sb", 0.3897, 0.127, 0.0505], ["Sb", 0.124, 0.8757, 0.0536], ["Sb", 0.3667, 0.6214, 0.0479], ["Sb", 0.6156, 0.3717, 0.0431], ["Sb", 0.88, 0.125, 0.045], ["Sb", 0.643, 0.8729, 0.0407], ["Sb", 0.8801, 0.6231, 0.0437], ["In", 0.9875, 0.2766, 0.0021], ["In", 0.281, 0.9713, 0.0152], ["In", 0.9982, 0.7698, 0.0038], ["In", 0.2525, 0.4872, 0.0021], ["In", 0.4453, 0.2756, 0.9964], ["In", 0.8035, 0.9852, 0.9893], ["In", 0.4823, 0.7582, 0.0056], ["In", 0.773, 0.475, 0.0013], ["La", 0.4153, 0.6379, 0.6954], ["O", 0.8575, 0.386, 0.5575], ["La", 0.5191, 0.4905, 0.944], ["La", 0.2014, 0.3433, 0.9147], ["La", 0.5611, 0.9458, 0.751], ["La", 0.8285, 0.8023, 0.8048], ["Al", 0.4856, 0.2286, 0.9155], ["O", 0.0338, 0.4681, 0.6121], ["O", 0.1619, 0.5027, 0.9554], ["La", 0.4903, 0.4346, 0.5786], ["O", 0.3978, 0.2516, 0.6948], ["O", 0.4459, 0.4705, 0.5049], ["O", 0.3321, 0.45, 0.8315], ["O", 0.609, 0.6462, 0.4741], ["La", 0.0724, 0.3246, 0.8151], ["O", 0.6702, 0.8237, 0.7784], ["O", 0.6386, 0.5301, 0.7931], ["O", 0.1321, 0.6346, 0.4818], ["O", 0.8282, 0.3097, 0.7012], ["O", 0.1348, 0.0366, 0.6359], ["La", 0.9244, 0.0994, 0.8125], ["O", 0.2745, 0.9264, 0.8198], ["Al", 0.8523, 0.2294, 0.6628], ["La", 0.9239, 0.7745, 0.6647], ["Al", 0.4142, 0.033, 0.5427], ["O", 0.0445, 0.2702, 0.9475], ["O", 0.8416, 0.585, 0.6395], ["O", 0.3514, 0.0069, 0.9028], ["Al", 0.1054, 0.6162, 0.9375], ["O", 0.2321, 0.2644, 0.8462], ["O", 0.258, 0.3628, 0.483], ["La", 0.7236, 0.2117, 0.9549], ["La", 0.5534, 0.6849, 0.7784], ["O", 0.8641, 0.5173, 0.7344], ["Al", 0.0002, 0.0592, 0.639], ["Al", 0.4106, 0.6527, 0.5955], ["O", 0.0351, 0.9988, 0.7172], ["O", 0.0786, 0.4113, 0.8784], ["O", 0.3989, 0.1038, 0.5012], ["Al", 0.8977, 0.3856, 0.5101], ["O", 0.0694, 0.491, 0.7959], ["O", 0.1689, 0.6992, 0.8194], ["Al", 0.0089, 0.8968, 0.7469], ["Al", 0.3072, 0.8198, 0.5424], ["La", 0.8704, 0.0445, 0.5494], ["O", 0.384, 0.8765, 0.9838], ["La", 0.2342, 0.8396, 0.9296], ["La", 0.2808, 0.7664, 0.7708], ["O", 0.1753, 0.656, 0.8976], ["O", 0.5892, 0.1687, 0.4786], ["O", 0.8563, 0.3485, 0.9819], ["O", 0.0259, 0.6941, 0.5685], ["La", 0.3372, 0.1948, 0.7509], ["O", 0.7588, 0.1505, 0.8371], ["O", 0.5775, 0.2784, 0.5485], ["O", 0.3612, 0.9587, 0.662], ["O", 0.4075, 0.9021, 0.5306], ["Al", 0.8038, 0.2506, 0.7448], ["O", 0.9563, 0.507, 0.5091], ["O", 0.753, 0.7937, 0.6504], ["La", 0.5871, 0.1804, 0.6909], ["La", 0.6719, 0.6507, 0.6241], ["O", 0.1221, 0.9383, 0.8925], ["O", 0.5584, 0.9161, 0.6133], ["O", 0.9263, 0.7956, 0.734], ["O", 0.3776, 0.6178, 0.783], ["O", 0.9801, 0.5953, 0.9221], ["O", 0.5233, 0.6631, 0.9624], ["O", 0.578, 0.6112, 0.7154], ["O", 0.8084, 0.8973, 0.8626], ["La", 0.0715, 0.1698, 0.7271], ["O", 0.8908, 0.3252, 0.8375], ["Al", 0.29, 0.0915, 0.9334], ["O", 0.1006, 0.126, 0.7947], ["Al", 0.2417, 0.2818, 0.5627], ["La", 0.6835, 0.4707, 0.7222], ["O", 0.6548, 0.8512, 0.5413], ["O", 0.4872, 0.7413, 0.8381], ["O", 0.7173, 0.1461, 0.7442], ["O", 0.5836, 0.9786, 0.6875], ["O", 0.967, 0.1621, 0.6691], ["O", 0.7301, 0.0129, 0.5849], ["O", 0.8821, 0.8699, 0.5545], ["La", 0.1018, 0.8591, 0.8317], ["O", 0.1332, 0.4572, 0.6863], ["O", 0.0237, 0.9907, 0.5128], ["O", 0.2036, 0.2568, 0.6095], ["O", 0.9877, 0.1121, 0.5912], ["O", 0.5174, 0.6358, 0.5654], ["O", 0.4429, 0.8096, 0.745], ["La", 0.9052, 0.5631, 0.5758], ["La", 0.2643, 0.4777, 0.7643], ["O", 0.7396, 0.1691, 0.6487], ["O", 0.2066, 0.6294, 0.7319], ["O", 0.5502, 0.3029, 0.9505], ["Al", 0.7427, 0.5649, 0.9035], ["O", 0.8568, 0.08, 0.9449], ["La", 0.3197, 0.6315, 0.8571], ["O", 0.3279, 0.5502, 0.5816], ["O", 0.6197, 0.5425, 0.8864], ["O", 0.3257, 0.7223, 0.5076], ["O", 0.5509, 0.0514, 0.5475], ["O", 0.4363, 0.2793, 0.8043], ["O", 0.3789, 0.4682, 0.711], ["La", 0.0301, 0.0863, 0.9273], ["O", 0.2329, 0.1093, 0.7074], ["O", 0.1971, 0.3088, 0.7616], ["La", 0.606, 0.1957, 0.7963], ["O", 0.8071, 0.3701, 0.4759], ["La", 0.8837, 0.7901, 0.9092], ["O", 0.4205, 0.3052, 0.8834], ["O", 0.7645, 0.6805, 0.5699], ["La", 0.5082, 0.9978, 0.9508], ["Al", 0.6134, 0.1613, 0.5288], ["O", 0.5006, 0.1188, 0.7489], ["La", 0.32, 0.1445, 0.6445], ["O", 0.1774, 0.1921, 0.5345], ["La", 0.1939, 0.0896, 0.8482], ["La", 0.9247, 0.4039, 0.915], ["La", 0.7373, 0.9693, 0.6478], ["O", 0.8281, 0.7589, 0.4981], ["O", 0.0267, 0.6311, 0.6861], ["Al", 0.7781, 0.7907, 0.5432], ["La", 0.014, 0.8, 0.5194], ["O", 0.1037, 0.8171, 0.6513], ["O", 0.7964, 0.2763, 0.9047], ["O", 0.6641, 0.338, 0.8429], ["O", 0.3597, 0.3955, 0.9743], ["La", 0.5207, 0.7428, 0.5184], ["O", 0.7296, 0.4991, 0.9469], ["O", 0.7485, 0.1664, 0.525], ["La", 0.997, 0.6239, 0.7529], ["O", 0.4019, 0.3909, 0.6352], ["O", 0.1096, 0.7284, 0.9657], ["O", 0.3388, 0.7609, 0.5852], ["O", 0.1748, 0.3995, 0.5577], ["La", 0.6828, 0.0141, 0.871], ["Al", 0.6173, 0.9531, 0.5718], ["O", 0.8359, 0.5139, 0.8737], ["O", 0.9912, 0.2889, 0.5136], ["La", 0.4199, 0.2874, 0.4948], ["O", 0.4304, 0.5502, 0.896], ["O", 0.3662, 0.3135, 0.5536], ["O", 0.9016, 0.8651, 0.9726], ["O", 0.9245, 0.2215, 0.7645], ["O", 0.4777, 0.6427, 0.6375], ["O", 0.4925, 0.1122, 0.6415], ["O", 0.3618, 0.7833, 0.895], ["La", 0.2631, 0.5117, 0.5197], ["La", 0.535, 0.455, 0.8398], ["La", 0.1557, 0.0364, 0.5681], ["O", 0.577, 0.1344, 0.9074], ["La", 0.2268, 0.4424, 0.6275], ["O", 0.3965, 0.1669, 0.9488], ["La", 0.0165, 0.3047, 0.5832], ["O", 0.8886, 0.6361, 0.8043], ["La", 0.4274, 0.913, 0.8516], ["Al", 0.7767, 0.274, 0.8564], ["O", 0.725, 0.3406, 0.7675], ["La", 0.1944, 0.9356, 0.6874], ["O", 0.651, 0.4552, 0.6037], ["Al", 0.3517, 0.3191, 0.8399], ["O", 0.3263, 0.0645, 0.5776], ["O", 0.5666, 0.018, 0.8214], ["La", 0.034, 0.5945, 0.853], ["O", 0.0203, 0.1218, 0.8661], ["La", 0.9434, 0.4643, 0.6713], ["La", 0.7269, 0.3085, 0.5915], ["O", 0.1316, 0.846, 0.7538], ["O", 0.8811, 0.3199, 0.6281], ["O", 0.6606, 0.0482, 0.9743], ["O", 0.572, 0.3636, 0.6906], ["La", 0.8067, 0.4719, 0.8073], ["O", 0.1995, 0.165, 0.9116], ["O", 0.9753, 0.7623, 0.8567], ["O", 0.2423, 0.6188, 0.6534], ["O", 0.5648, 0.9024, 0.9028], ["Al", 0.1542, 0.5899, 0.6889], ["La", 0.166, 0.7247, 0.6065], ["O", 0.9599, 0.9284, 0.7926], ["Al", 0.49, 0.978, 0.6496], ["O", 0.1798, 0.8565, 0.5487], ["La", 0.5522, 0.7193, 0.8995], ["Al", 0.4393, 0.3757, 0.6825], ["O", 0.7404, 0.6985, 0.9068], ["O", 0.2167, 0.0183, 0.965], ["O", 0.9151, 0.9569, 0.6442]]}, "definitions": "The barrier for holes is the channel's valence edge less the insulator's, and that for electrons is the insulator's conduction edge less the channel's. By our own rule, the glass's valence edge passes over one filled level for every 20 anions, which in oxides usually puts it 0.2 to 0.7 eV under the highest, and with nitrogen can put it further. Its conduction edge passes over up to as many empty levels that are spread over fewer than ten atoms.", "notes_on_the_results": {"caveats": ["The channel has next to no gap in this calculation, and any that the real one has would lower the barrier for electrons."]}, "run_times": ["r²SCAN and HSE06 on the channel's crystal in our DFT code (8 atoms): 59 s on 16 vCPUs (AMD EPYC).", "melt, quench and vibrations of the glass with PET-MAD, 6 runs (100 atoms): 1,392 to 1,941 s each on 4 vCPUs (AMD EPYC).", "r²SCAN relaxation of the glass in our DFT code, 6 runs (100 atoms): 110 to 1,092 s each on 16 vCPUs (AMD EPYC, Intel Xeon).", "levels of the glass in our DFT code, once with HSE06 and twice with dielectric-dependent PBE0, 6 runs (100 atoms): 223 to 820 s each on 16 vCPUs (AMD EPYC, Intel Xeon).", "melt and quench of the insulator on the channel with PET-MAD, 10 runs (275 atoms): 590 to 1,672 s each on 16 vCPUs (AMD EPYC, Intel Xeon).", "r²SCAN relaxation of the stack in our DFT code, 10 runs (275 atoms): 426 to 1,100 s each on 16 vCPUs (AMD EPYC)."]}